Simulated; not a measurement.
{"series": "GaN with 8 Mg on cation sites and 8 X on cation sites, in a cell of 48 formula units, as a film at -2% strain", "what_changes": "the element X", "about": "These values are gathered from the members' own records, and the series may have further members that aren't given here. A pair of members is compared in the methods that have both. The methods disagree on it if two put it in opposite orders, each by more than any stated margin, and it's otherwise too close to tell if one is within that margin. Signs are counted likewise. A percentage is null where the mean size is within the margin. Agreement between methods doesn't show that they're right.", "quantities": [{"quantity": "the wurtzite phase's gap, in eV", "methods_and_checks": ["DFT, from structures that the learned potential PET-MAD proposed. Each semilocal functional has its own relaxations, and any other method is a single point on those of r²SCAN+rVV10. A film is a bulk cell, strained from its own composition's stress-free wurtzite phase. The gap counts a defect's level. The nearest checks against measurements follow. The HSE06 gap, against AlScN, AlBN, AlYN and ZnMgO films: 12% off on 13 values (mark 10%); the changes are 39% off; 7 of 8 go the right way. This missed our marks."], "members": [{"member": "Ti", "r²SCAN+rVV10": 1.74, "r²SCAN": 1.75, "PBEsol": 1.46, "LDA": 1.42, "HSE06": 2.63}, {"member": "Zr", "r²SCAN+rVV10": 2.16, "r²SCAN": 2.17, "PBEsol": 1.7, "LDA": 1.84, "HSE06": 2.96}, {"member": "Hf", "r²SCAN+rVV10": 2.12, "r²SCAN": 2.12, "PBEsol": 1.64, "LDA": 1.82, "HSE06": 2.92}, {"member": "Si", "r²SCAN+rVV10": 2.19, "r²SCAN": 2.19, "PBEsol": 1.68, "LDA": 1.9, "HSE06": 3.1}], "agreement": {"margin": 0.03, "all methods": {"on_each_member's_sign": {"agree": 4, "disagree": 0}, "on_each_pair's_order": {"agree": 4, "disagree": 0, "too_close_to_tell": 2}}, "r²SCAN against r²SCAN+rVV10": {"on_each_member's_sign": {"agree": 4, "disagree": 0}, "on_each_pair's_order": {"agree": 5, "disagree": 0, "too_close_to_tell": 1}, "mean_difference": 0.005, "mean_absolute_difference_as_percent_of_the_mean_size": 0.2, "mean_absolute_difference_in_changes_between_members_as_percent_of_their_mean_size": 2.9}, "PBEsol against r²SCAN+rVV10": {"on_each_member's_sign": {"agree": 4, "disagree": 0}, "on_each_pair's_order": {"agree": 5, "disagree": 0, "too_close_to_tell": 1}, "mean_difference": -0.433, "mean_absolute_difference_as_percent_of_the_mean_size": 21.1, "mean_absolute_difference_in_changes_between_members_as_percent_of_their_mean_size": 51.1}, "LDA against r²SCAN+rVV10": {"on_each_member's_sign": {"agree": 4, "disagree": 0}, "on_each_pair's_order": {"agree": 4, "disagree": 0, "too_close_to_tell": 2}, "mean_difference": -0.308, "mean_absolute_difference_as_percent_of_the_mean_size": 15.0, "mean_absolute_difference_in_changes_between_members_as_percent_of_their_mean_size": 7.9}, "HSE06 against r²SCAN+rVV10": {"on_each_member's_sign": {"agree": 4, "disagree": 0}, "on_each_pair's_order": {"agree": 5, "disagree": 0, "too_close_to_tell": 1}, "mean_difference": 0.85, "mean_absolute_difference_as_percent_of_the_mean_size": 41.4, "mean_absolute_difference_in_changes_between_members_as_percent_of_their_mean_size": 30.2}}}, {"quantity": "the barrier to uniform reversal by the layered hexagonal structure, in meV per formula unit", "methods_and_checks": ["DFT, from structures that the learned potential PET-MAD proposed. Each semilocal functional has its own relaxations, and any other method is a single point on those of r²SCAN+rVV10. A film is a bulk cell, strained from its own composition's stress-free wurtzite phase. A barrier is its top over the starting state, so it leaves out the larger climb from any lower structure on the way. Barriers have no measured values. The nearest checks against measurements follow, for r²SCAN+rVV10. The steepest slope of a uniform reversal's energy against its polarisation, in stress-free cells, against alloy films' coercive fields: 4.0 times as large on 9 values (mark 50%). This missed our marks. In clamped AlScN it's 6 times. Films switch by nuclei and moving walls. That slope's relative changes, against those of coercive fields: the changes are 39% off; 12 of 14 go the right way. This met our marks."], "members": [{"member": "Ti", "r²SCAN+rVV10": 497.4, "r²SCAN": 490.0, "PBEsol": 469.8, "LDA": 490.5, "HSE06": 497.5}, {"member": "Zr", "r²SCAN+rVV10": 447.4, "r²SCAN": 440.9, "PBEsol": 423.9, "LDA": 443.2, "HSE06": 444.3}, {"member": "Hf", "r²SCAN+rVV10": 462.4, "r²SCAN": 455.9, "PBEsol": 438.7, "LDA": 459.6, "HSE06": 464.3}, {"member": "Si", "r²SCAN+rVV10": 620.6, "r²SCAN": 605.0, "PBEsol": 591.4, "LDA": 619.7, "HSE06": 616.3}], "agreement": {"margin": 2.0, "all methods": {"on_each_member's_sign": {"agree": 4, "disagree": 0}, "on_each_pair's_order": {"agree": 6, "disagree": 0}}, "r²SCAN against r²SCAN+rVV10": {"on_each_member's_sign": {"agree": 4, "disagree": 0}, "on_each_pair's_order": {"agree": 6, "disagree": 0}, "mean_difference": -9.0, "mean_absolute_difference_as_percent_of_the_mean_size": 1.8, "mean_absolute_difference_in_changes_between_members_as_percent_of_their_mean_size": 5.1}, "PBEsol against r²SCAN+rVV10": {"on_each_member's_sign": {"agree": 4, "disagree": 0}, "on_each_pair's_order": {"agree": 6, "disagree": 0}, "mean_difference": -26.0, "mean_absolute_difference_as_percent_of_the_mean_size": 5.1, "mean_absolute_difference_in_changes_between_members_as_percent_of_their_mean_size": 3.8}, "LDA against r²SCAN+rVV10": {"on_each_member's_sign": {"agree": 4, "disagree": 0}, "on_each_pair's_order": {"agree": 6, "disagree": 0}, "mean_difference": -3.7, "mean_absolute_difference_as_percent_of_the_mean_size": 0.7, "mean_absolute_difference_in_changes_between_members_as_percent_of_their_mean_size": 3.5}, "HSE06 against r²SCAN+rVV10": {"on_each_member's_sign": {"agree": 4, "disagree": 0}, "on_each_pair's_order": {"agree": 6, "disagree": 0}, "mean_difference": -1.35, "mean_absolute_difference_as_percent_of_the_mean_size": 0.5, "mean_absolute_difference_in_changes_between_members_as_percent_of_their_mean_size": 3.9}}}, {"quantity": "the barrier on the lowest free path found, in meV per formula unit", "methods_and_checks": ["DFT, from structures that the learned potential PET-MAD proposed. Each semilocal functional has its own relaxations, and any other method is a single point on those of r²SCAN+rVV10. A film is a bulk cell, strained from its own composition's stress-free wurtzite phase. A barrier is its top over the starting state, so it leaves out the larger climb from any lower structure on the way. On a free path the rows of atoms needn't reverse in step, so its barrier depends on the cell's size. The main method is r²SCAN+rVV10. The other methods have only the saddle that is highest in the main one. Barriers have no measured values. The nearest checks against measurements follow, for r²SCAN+rVV10. The steepest slope of a uniform reversal's energy against its polarisation, in stress-free cells, against alloy films' coercive fields: 4.0 times as large on 9 values (mark 50%). This missed our marks. In clamped AlScN it's 6 times. Films switch by nuclei and moving walls. That slope's relative changes, against those of coercive fields: the changes are 39% off; 12 of 14 go the right way. This met our marks."], "members": [{"member": "Ti", "r²SCAN+rVV10": 103.4, "r²SCAN": 97.6, "PBEsol": 96.1, "LDA": 103.1, "HSE06": 94.4}, {"member": "Zr", "r²SCAN+rVV10": 90.0, "r²SCAN": 85.4, "PBEsol": 85.7, "LDA": 90.7, "HSE06": 83.3}, {"member": "Hf", "r²SCAN+rVV10": 87.4, "r²SCAN": 81.3, "PBEsol": 81.5, "LDA": 87.8, "HSE06": 78.1}, {"member": "Si", "r²SCAN+rVV10": 113.2, "r²SCAN": 107.3, "PBEsol": 106.5, "LDA": 113.2, "HSE06": 105.3}], "agreement": {"margin": 2.0, "all methods": {"on_each_member's_sign": {"agree": 4, "disagree": 0}, "on_each_pair's_order": {"agree": 6, "disagree": 0}}, "r²SCAN against r²SCAN+rVV10": {"on_each_member's_sign": {"agree": 4, "disagree": 0}, "on_each_pair's_order": {"agree": 6, "disagree": 0}, "mean_difference": -5.6, "mean_absolute_difference_as_percent_of_the_mean_size": 5.7, "mean_absolute_difference_in_changes_between_members_as_percent_of_their_mean_size": 5.1}, "PBEsol against r²SCAN+rVV10": {"on_each_member's_sign": {"agree": 4, "disagree": 0}, "on_each_pair's_order": {"agree": 6, "disagree": 0}, "mean_difference": -6.05, "mean_absolute_difference_as_percent_of_the_mean_size": 6.1, "mean_absolute_difference_in_changes_between_members_as_percent_of_their_mean_size": 10.8}, "LDA against r²SCAN+rVV10": {"on_each_member's_sign": {"agree": 4, "disagree": 0}, "on_each_pair's_order": {"agree": 6, "disagree": 0}, "mean_difference": 0.2, "mean_absolute_difference_as_percent_of_the_mean_size": 0.4, "mean_absolute_difference_in_changes_between_members_as_percent_of_their_mean_size": 3.7}, "HSE06 against r²SCAN+rVV10": {"on_each_member's_sign": {"agree": 4, "disagree": 0}, "on_each_pair's_order": {"agree": 6, "disagree": 0}, "mean_difference": -8.23, "mean_absolute_difference_as_percent_of_the_mean_size": 8.4, "mean_absolute_difference_in_changes_between_members_as_percent_of_their_mean_size": 9.8}}}, {"quantity": "the polarisation that reverses by the layered hexagonal structure, in μC/cm²", "methods_and_checks": ["DFT, from structures that the learned potential PET-MAD proposed. Each semilocal functional has its own relaxations, and any other method is a single point on those of r²SCAN+rVV10. A film is a bulk cell, strained from its own composition's stress-free wurtzite phase. The nearest checks against measurements follow, for r²SCAN+rVV10. The polarisation, against the remanent one of AlScN, AlBN, AlYN, AlGdN, GaScN and ZnMgO films: 7% off on 15 values (mark 10%); the changes are 37% off; 6 of 6 go the right way. This met our marks."], "members": [{"member": "Ti", "r²SCAN+rVV10": 136.0, "r²SCAN": 135.4, "PBEsol": 135.8, "LDA": 138.6}, {"member": "Zr", "r²SCAN+rVV10": 128.9, "r²SCAN": 128.4, "PBEsol": 128.8, "LDA": 131.1}, {"member": "Hf", "r²SCAN+rVV10": 130.4, "r²SCAN": 129.8, "PBEsol": 130.2, "LDA": 132.8}, {"member": "Si", "r²SCAN+rVV10": 143.2, "r²SCAN": 142.3, "PBEsol": 142.6, "LDA": 145.6}], "agreement": {"margin": 0.3, "all methods": {"on_each_member's_sign": {"agree": 4, "disagree": 0}, "on_each_pair's_order": {"agree": 6, "disagree": 0}}, "r²SCAN against r²SCAN+rVV10": {"on_each_member's_sign": {"agree": 4, "disagree": 0}, "on_each_pair's_order": {"agree": 6, "disagree": 0}, "mean_difference": -0.65, "mean_absolute_difference_as_percent_of_the_mean_size": 0.5, "mean_absolute_difference_in_changes_between_members_as_percent_of_their_mean_size": 2.5}, "PBEsol against r²SCAN+rVV10": {"on_each_member's_sign": {"agree": 4, "disagree": 0}, "on_each_pair's_order": {"agree": 6, "disagree": 0}, "mean_difference": -0.275, "mean_absolute_difference_as_percent_of_the_mean_size": 0.2, "mean_absolute_difference_in_changes_between_members_as_percent_of_their_mean_size": 3.1}, "LDA against r²SCAN+rVV10": {"on_each_member's_sign": {"agree": 4, "disagree": 0}, "on_each_pair's_order": {"agree": 6, "disagree": 0}, "mean_difference": 2.4, "mean_absolute_difference_as_percent_of_the_mean_size": 1.8, "mean_absolute_difference_in_changes_between_members_as_percent_of_their_mean_size": 2.5}}}]}